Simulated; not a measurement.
{"formula": "AuInSe2", "space_group": "P4_2/m", "property": "orbital make-up of the electronic states", "method": {"name": "r²SCAN+rVV10, with Löwdin's projections of the states", "program": "our DFT code", "known_error": "In our tests on 61 crystals, our DFT code and VASP agreed within 0.05 eV on a centre and 1 point on a share nine times in ten, but another choice of orbitals often changes a share by 10 to 60% of itself, and typically moves a centre by 0.1 eV, or by 0.3 for an early metal's d and 0.7 for a metal's p."}, "notes": ["Our DFT code projects the states on free atoms' orbitals, made orthogonal by Löwdin's method, and our own script averages over energy, so counts and shares are approximate.", "A shell's centre is the mean energy of the middle 80% of its filled states, over all its element's atoms, and its marks are the means around their 10% and 90% points. Its count includes its share of the bonds, so a formally empty shell has one too.", "Energies are from the valence-band top, and states are counted down to −12 eV, or −17 for In 5s, In 5p and Se 4p. A shell may have gaps between its marks, so its centre is a mean and needn't be a level. Weight in a distant band can pull a mark far out, and the centre too.", "The shares of the highest filled and the lowest empty state are means over any states that are degenerate with them. Those within 0.3 eV can differ, since a flatter band nearby can outweigh that state.", "The rest of the states lies in shells that aren't named, such as most elements' outer s, or in no orbital, as between the atoms. Most metals' empty p shells aren't projected on, so their neighbours' counts and shares take in part of that weight.", "These states are calculated without spin–orbit coupling, which would split Au 5d, In 5p and Se 4p.", "The remaining notes are on the crystal's structure and ground state.", "The gap in r²SCAN+rVV10 is typically 20 to 30% too narrow, by our tests."], "caution": "The crystal's structure or ground state is in some doubt; see the notes after the results.", "values": {"filled_shells": {"Au 5d": {"electrons_per_atom": 9.6, "centre_eV": -2.46, "lower_mark_eV": -4.1, "upper_mark_eV": -1.0}, "In 5s": {"electrons_per_atom": 1.0, "centre_eV": -5.3, "lower_mark_eV": -11.2, "upper_mark_eV": -2.2}, "In 5p": {"electrons_per_atom": 1.6, "centre_eV": null, "lower_mark_eV": null, "upper_mark_eV": -0.9}, "Se 4p": {"electrons_per_atom": 4.5, "centre_eV": -2.11, "lower_mark_eV": -4.9, "upper_mark_eV": -0.4}}, "shares_within_0.3_eV_of_the_valence_band_top_percent": {"Se 4p": 68, "Au 5d": 22, "In 5p": 3, "the rest": 7}, "shares_within_0.3_eV_of_the_conduction_band_bottom_percent": {"Se 4p": 42, "In 5s": 42, "In 5p": 4, "Au 5d": 1, "the rest": 11}, "shares_of_the_highest_filled_state_percent": {"Se 4p": 53, "Au 5d": 28, "In 5p": 2, "the rest": 17}, "shares_of_the_lowest_empty_state_percent": {"In 5s": 46, "Se 4p": 45, "the rest": 10}}, "structure": {"cell": {"a": 5.904, "c": 6.926}, "sites": [["Au", "2c", 0, 0.5, 0], ["In", "2e", 0, 0, 0.25], ["Se", "4j", 0.2753, 0.1963, 0]], "relaxed_in": "r²SCAN+rVV10", "starting_structure": "a calculated one from the Open Quantum Materials Database"}, "ground_state": {"method": "r²SCAN+rVV10", "program": "our DFT code", "energy_above_hull_meV_per_atom": 64, "magnetic_order": "none"}, "notes_on_the_results": {"notes": ["Part of In 5p lies far down, among the s bands, which pull its lower mark down to −12.5 eV, and can pull its centre too, which comes out at −4.75 eV, so neither is given as a value.", "The remaining notes are on the crystal's structure and ground state.", "Another structure of this formula, one from OQMD in space group I-42m, lies 49 meV per atom below the crystal."]}, "run_times": {"this_property": ["Our DFT code, r²SCAN+rVV10 single point with density of states (8 atoms, 100 k-points, 800-point k-mesh for the density of states): 20 s on 16 vCPUs (AMD EPYC)."]}}